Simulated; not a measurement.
{"formula": "CoNi5Pt2", "space_group": "C2/m", "property": "Bader charges", "method": {"name": "r²SCAN, with Bader's analysis of the density", "program": "our DFT code", "known_error": "In our tests on over 100 crystals, our DFT code's and VASP's mean charges of an element differed by 0.01 e in the median, and by about 0.3 e at most, in perchlorates, where our DFT code's match a calculation with all the electrons."}, "notes": ["Sites are numbered by element in the order of the structure's list, and are given only where an element's atoms differ by 0.05 e or more.", "A Bader charge is not an oxidation state: in a salt it's usually smaller, and in an alloy it also counts how the atoms share the space.", "Our own script averages the atoms' charges, and gives any maximum of the density on a bond between two like atoms of a non-metal or metalloid to those atoms.", "Electrons between the atoms, as in an electride, count as an atom's unless the density has a maximum there.", "The values leave out spin–orbit coupling.", "The remaining notes are on the crystal's structure and ground state.", "r²SCAN puts the magnetic metals Cr, Fe and Co too low in energy beside many of their compounds, so one that has been made can seem unstable, most of all where that element is among its competing phases.", "r²SCAN can give a metal moments that are too large, or that the real one lacks, and can choose the wrong order."], "structure": {"cell": {"a": 8.129, "b": 3.602, "c": 13.137, "beta": 97.17}, "sites": [["Co", "4i", 0.0912, 0, 0.2182], ["Ni", "4i", 0.0299, 0, 0.4086], ["Ni", "4i", 0.1517, 0, 0.0311], ["Ni", "4i", 0.3504, 0, 0.4702], ["Ni", "4i", 0.4097, 0, 0.2811], ["Ni", "4i", 0.4703, 0, 0.089], ["Pt", "4i", 0.2173, 0, 0.8471], ["Pt", "4i", 0.2826, 0, 0.6519]], "relaxed_in": "r²SCAN", "starting_structure": "a calculated one from the Alexandria database"}, "values": {"mean_charges_e": {"Co": 0.47, "Ni": 0.17, "Pt": -0.67}, "charges_of_unlike_sites_e": {"Ni1": 0.17, "Ni2": 0.16, "Ni3": 0.17, "Ni4": 0.21, "Ni5": 0.15}, "mean_basin_volumes_Å3": {"Co": 10.0, "Ni": 10.4, "Pt": 16.6}}, "ground_state": {"method": "r²SCAN", "program": "our DFT code", "energy_above_hull_meV_per_atom": 25, "magnetic_order": "ferromagnetic"}, "run_times": {"this_property": ["Our DFT code, r²SCAN single point with Bader charges (16 atoms, 480 k-points, spin-polarised): 2.3 min on 16 vCPUs (AMD EPYC)."]}}